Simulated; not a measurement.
{"formula": "Ga4SiO8", "space_group": "C2/m", "property": "point defect", "of": {"defect": "Mg on Ga's site", "site": ["Ga", "4i", 0.2435, 0, 0.6434]}, "method": {"name": "DD-RSH-CAM supercell at one k-point, with the atoms held where r²SCAN left them after a search in PBEsol, and corrected for its size", "program": "VASP 6.6.1, with our DFT code for the band gap and the permittivities, and pydefect 0.10.1 for the correction", "known_error": "Four deep acceptors' levels were 0.4 to 1.2 eV deeper than measured."}, "notes": ["This Mg has no valence electron left to give once the defect's charge is −1, so at +1 the further holes are on the host's atoms. Only the nearest neighbours are listed, so longer bonds may be left out.", "The remaining notes are on the crystal's structure and ground state.", "The gap in r²SCAN is typically 20 to 30% too narrow, by our tests."], "caution": "Some of these results are doubtful; see the notes after them.", "structure": {"cell": {"a": 12.291, "b": 2.942, "c": 9.311, "beta": 126.2}, "sites": [["Ga", "4i", 0.2435, 0, 0.6434], ["Ga", "4i", 0.461, 0, 0.2774], ["Si", "2a", 0, 0, 0], ["O", "4i", 0.1156, 0, 0.7031], ["O", "4i", 0.1523, 0, 0.2066], ["O", "4i", 0.3544, 0, 0.5367], ["O", "4i", 0.4447, 0, 0.0681]], "relaxed_in": "r²SCAN", "starting_structure": "a calculated one from the Alexandria database"}, "values": {"host_band_gap_eV": 6.32, "stable_charges": [1, 0, -1], "further_charges_may_be_stable": true, "transition_levels": [{"charges": "+1/0", "above_valence_band_eV": 0.04, "below_conduction_band_eV": 6.28}, {"charges": "0/-1", "above_valence_band_eV": 2.14, "below_conduction_band_eV": 4.19}]}, "ground_state": {"method": "r²SCAN", "program": "our DFT code", "energy_above_hull_meV_per_atom": 65, "magnetic_order": "none"}, "notes_on_the_results": {"notes": ["Charges from +1 to −1 were calculated, in a supercell of 78 atoms whose images lie 9.6 Å apart. There, at one mean-value k-point, away from Γ, VASP relaxed ten defect structures with PBEsol, and then, with r²SCAN, the best at each charge that the defect held. A relaxation stops, often at its first step in the second functional, once it is predicted to gain under 4 meV more in the first or 8 meV in the second, and that gain is counted. One that runs out of steps may have up to 50 meV left. The size correction (after Kumagai and Oba) uses a static permittivity of 8.8 to 12.5 by axis. Of two sites it is on the one that is lowest at a charge of −1, by 0.19 eV in PBEsol. Its other charges were started only there, and on another site its levels may differ.", "VASP then ran DD-RSH-CAM on three of the defect's structures and on the perfect cell, with the atoms held. Those are the states that were stable in r²SCAN or might become so, and the hybrid hasn't tested any other charge. The valence-band top is the perfect cell's highest level, moved by r²SCAN's step from its k-point to the true top, and the gap of 6.3 eV is DD-RSH-CAM's by our DFT code. DD-RSH-CAM's share of exact exchange falls from 100% at short range to 29% at long range, which is the inverse of the crystal's electronic permittivity, and is half way between at 0.3 Å.", "As the Fermi level rises through the gap, the defect's charge goes from +1 to 0, then −1. (+1/0) lies 0.04 eV above the valence-band top and 6.28 eV below the conduction-band bottom. (0/−1) lies 2.14 eV above the valence-band top and 4.19 eV below the conduction-band bottom.", "Counting from the valence-band top, the study from r²SCAN's energies, in HSE06's gap of 4.6 eV, has (0/−1) at 1.31 eV. That puts (0/−1) 3.29 eV below HSE06's conduction-band bottom. That study's energy at a charge of 0 isn't plain r²SCAN's, whose self-interaction tends to spread a carrier. The trapped hole's energy is taken from its orbital, as calculated in the same structure without that carrier.", "At a charge of −1, it has 6 O at 1.96 to 2.17 Å, where Ga had 6 O at 1.91 to 2.11 Å. At a charge of 0, with one unpaired electron and 78% of the atoms' spin on one O, it has 6 O at 1.96 to 2.14 Å, where Ga had 6 O at 1.91 to 2.11 Å. At a charge of +1, it has 6 O at 1.86 to 2.28 Å, where Ga had 6 O at 1.91 to 2.11 Å, and lies 0.3 Å off the site, and one O atom has moved 0.8 Å off its site.", "At a charge of +1, DD-RSH-CAM leaves a force of 2.1 eV/Å, net of any in the perfect cell, on an atom, so that state might gain up to some tenths of an eV by relaxing. With self-interaction taken out, the study in r²SCAN traps a hole 1.31 eV from the valence-band top, at a charge of 0. Methods can differ by half an eV or more on such a carrier, even on one structure.", "No starting structure put a second hole into the first one's distortion, so a state with two may lie lower than any here, which would deepen its level or add one.", "The level (+1/0) lies so near the valence-band top that the charge +1 may not be stable. In the study in r²SCAN, the last hole at a charge of +1 is bound hardly more deeply, if at all, than one that traps itself in the perfect crystal, which gains 0.70 eV with its self-interaction avoided. So it may belong or pass to the host, and that charge may not be stable. In our tests on nine oxides of Zn, Cd or main-group metals, DD-RSH-CAM's gap was always wider than the measured one, by 0.7 eV on average. So this gap may be too wide, and levels may lie nearer one edge or both than is given."]}, "run_times": {"this_property": ["Our DFT code, r²SCAN DFPT permittivity and Born charges with their ground state (13 atoms, 81 k-points, further k-points of its own for the field's response): 27 s on 16 vCPUs (AMD EPYC).", "Our DFT code, RPA@r²SCAN dielectric matrix at one q-point with its ground state (13 atoms, 3 k-points, 1,219 empty bands, 150 eV screening cutoff): 12 s on 16 vCPUs (AMD EPYC).", "Our DFT code, DD-RSH-CAM single point (13 atoms, 48 k-points): 36 s on 16 vCPUs (Intel Xeon).", "Our DFT code, DD-RSH-CAM's screened stand-in single point with band energies (13 atoms, 48 k-points, bands at 1 k-point): 39 s on 16 vCPUs (AMD EPYC).", "Our DFT code, r²SCAN single point (13 atoms, 81 k-points): 6 s on 4 vCPUs (AMD EPYC).", "Our DFT code, HSE06 single point with band energies (13 atoms, 48 k-points, bands at 1 k-point): 34 s on 16 vCPUs (AMD EPYC).", "Our DFT code, r²SCAN single point with band energies (13 atoms, 144 k-points, bands at 4 k-points): 9 s on 4 vCPUs (AMD EPYC).", "Our DFT code, r²SCAN DFPT Γ-point phonons, permittivity and Born charges with their ground state (13 atoms, 81 k-points, further k-points of its own for the field's response): 24 s on 16 vCPUs (AMD EPYC).", "pydefect, finite-size charge corrections, 20 runs: 2 to 3 s each on 4 vCPUs (AMD EPYC), summing to 47 s.", "Its runs, timed or not, include those on the perfect crystal, and the semilocal search for the defect's structures."]}}